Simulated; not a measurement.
{"formula": "MnFe3Pt12", "space_group": "P4/mmm", "property": "electric field gradients and quadrupole couplings", "method": {"name": "r²SCAN", "program": "dft", "known_error": "These runs use the DFT code's usual PAW data, as the ground state did."}, "notes": ["The gradients are for atoms at rest. Vzz is the tensor's principal value of largest size. A coupling is the size of eQVzz/h, for the isotope's tabulated quadrupole moment Q (Stone, IAEA, INDC(NDS)-0833, 2021). A site's number counts its element's sites in the structure's order.", "Spin–orbit coupling is left out, which can move the gradients at and beside Pt. In our tests it moved some heavy elements' by next to nothing, and Bi's in Bi₂Se₃ by over half.", "The gradients are those of the magnetic state, whose order, uneven filling of the orbitals or slight distortion can give a site a gradient or an asymmetry that the structure's symmetry forbids. Where it makes a site's atoms differ, the largest is given. An NQR line leaves out the hyperfine field of that order, which would split it.", "The remaining notes are on the crystal's structure and ground state.", "r²SCAN puts the magnetic metals Cr, Fe and Co too low in energy beside many of their compounds, so one that has been made can seem unstable, most of all where that element is among its competing phases.", "r²SCAN can give a metal moments that are too large, or that the real one lacks, and can choose the wrong order."], "caution": "Some of these results are doubtful; see the notes after them.", "values": {"sites": {"Mn": {"Vzz_1e21_V_per_m2": 0.44, "asymmetry": 0.0, "isotope": "55Mn", "quadrupole_coupling_size_MHz": 3.54, "highest_NQR_line_MHz": 1.06}, "Fe1": {"Vzz_1e21_V_per_m2": 0.53, "asymmetry": 0.0}, "Fe2": {"Vzz_1e21_V_per_m2": 0.41, "asymmetry": 0.0}, "Pt1": {"Vzz_1e21_V_per_m2": -5.62, "asymmetry": 0.0, "Vzz_axis": "along c"}, "Pt2": {"Vzz_1e21_V_per_m2": -4.54, "asymmetry": 0.0, "Vzz_axis": "along c"}, "Pt3": {"Vzz_1e21_V_per_m2": -4.42, "asymmetry": 0.0, "Vzz_axis": "along c"}, "Pt4": {"Vzz_1e21_V_per_m2": -4.98, "asymmetry": 0.41, "Vzz_axis": "at right angles to c"}, "Pt5": {"Vzz_1e21_V_per_m2": -5.34, "asymmetry": 0.2, "Vzz_axis": "at right angles to c"}}}, "structure": {"cell": {"a": 3.907, "c": 15.44}, "sites": [["Mn", "1a", 0, 0, 0], ["Fe", "1b", 0, 0, 0.5], ["Fe", "2g", 0, 0, 0.2503], ["Pt", "1c", 0.5, 0.5, 0], ["Pt", "1d", 0.5, 0.5, 0.5], ["Pt", "2h", 0.5, 0.5, 0.2514], ["Pt", "4i", 0, 0.5, 0.1277], ["Pt", "4i", 0, 0.5, 0.3757]], "relaxed_in": "r²SCAN", "starting_structure": "a calculated one from the Alexandria database"}, "ground_state": {"method": "r²SCAN", "program": "dft", "energy_above_hull_meV_per_atom": 3, "magnetic_order": "ferrimagnetic", "kind_of_order_is_decided_in_this_method": false}, "notes_on_the_results": {"notes": ["At Pt1, a coarser mesh of k-points changes the gradient by 5%.", "At Pt2, a coarser mesh of k-points changes the gradient by 8%.", "By Löwdin's projections in the DFT code, Pt1's d orbitals hold 9.02 electrons, and dxy + dx²−y² − (dxz + dyz)/2 − dz² is +0.09, with z along the axis of Vzz; Pt4's d orbitals hold 9.00 electrons, and dxy + dx²−y² − (dxz + dyz)/2 − dz² is +0.08, with z along the axis of Vzz; Pt5's d orbitals hold 8.99 electrons, and dxy + dx²−y² − (dxz + dyz)/2 − dz² is +0.07, with z along the axis of Vzz. These counts move charge from anions to cations, so they compare only between sites with like neighbours, and to about 0.03 electron. A positive imbalance makes Vzz more positive, but uneven p orbitals, which aren't counted, often outweigh it.", "The gradient at Pt1, Pt2, Pt3, Pt4 and Pt5 is what is left of large parts that cancel.", "At Mn, Fe1 and Fe2, a coarser mesh of k-points may change the gradient by up to a quarter, or by 0.04 × 10²¹ V/m² where it is small.", "We haven't compared a gradient at Pt1, Pt2, Pt3, Pt4 and Pt5 with measurement, so the known error doesn't cover it.", "The remaining notes are on the crystal's structure and ground state.", "The magnetic order is undecided, since the lowest states are too close to rank with confidence."]}, "run_times": {"this_property": ["r²SCAN single point with electric field gradients (16 atoms, 768 k-points, spin-polarised): 72 s on 16 vCPUs (Intel Xeon).", "r²SCAN single point with electric field gradients on a coarser k-mesh as a check (16 atoms, 392 k-points, spin-polarised): 2.9 min on 4 vCPUs (Intel Xeon).", "r²SCAN single point (16 atoms, 864 k-points, spin-polarised): 55 s on 16 vCPUs (AMD EPYC).", "Together these used 45 vCPU-minutes."]}}